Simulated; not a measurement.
{"series": "Cu adatoms on faces of Al", "what_changes": "the face", "about": "These values are gathered from the members' own records, and the series may have further members that aren't given here. A pair of members is compared in the methods that have both. The methods disagree on it if two put it in opposite orders, each by more than any stated margin, and it's otherwise too close to tell if one is within that margin. Signs are counted likewise. A percentage is null where the mean size is within the margin. Agreement between methods doesn't show that they're right.", "quantities": [{"quantity": "barrier for hopping, in the easiest direction, in eV", "methods_and_checks": ["Plane-wave PAW in the DFT code. Sites and paths were searched on a learned potential that was corrected to each member's first method, and were converged in every semilocal one, while any hybrid's values are single points. A barrier for hopping is the highest saddle on the lowest route that was found from the adatom's lowest site to a copy of it, less that site's energy. On flat faces, mostly of metals, r²SCAN+rVV10's barriers have a median error of 26% against 87 measurements, which misses our mark of 20%."], "members": [{"member": "Al(100)", "note": "Its own record lists a doubt.", "r²SCAN+rVV10": 0.57, "PBEsol": 0.571, "RPBE": 0.531}, {"member": "Al(110)", "note": "Its own record lists a doubt, and the adatom is only metastable on the surface. A rearranged structure has an adsorption energy of -4.20 eV in r²SCAN+rVV10.", "r²SCAN+rVV10": 0.579, "PBEsol": 0.527, "RPBE": 0.483}, {"member": "Al(111)", "r²SCAN+rVV10": 0.037, "PBEsol": 0.025, "RPBE": 0.043}], "agreement": {"margin": 0.02, "all methods": {"on_each_member's_sign": {"agree": 3, "disagree": 0}, "on_each_pair's_order": {"agree": 2, "disagree": 0, "too_close_to_tell": 1}}, "PBEsol against r²SCAN+rVV10": {"on_each_member's_sign": {"agree": 3, "disagree": 0}, "on_each_pair's_order": {"agree": 2, "disagree": 0, "too_close_to_tell": 1}, "mean_difference": -0.021, "mean_absolute_difference_as_percent_of_the_mean_size": 5.5, "mean_absolute_difference_in_changes_between_members_as_percent_of_their_mean_size": 9.8}, "RPBE against r²SCAN+rVV10": {"on_each_member's_sign": {"agree": 3, "disagree": 0}, "on_each_pair's_order": {"agree": 2, "disagree": 0, "too_close_to_tell": 1}, "mean_difference": -0.043, "mean_absolute_difference_as_percent_of_the_mean_size": 11.9, "mean_absolute_difference_in_changes_between_members_as_percent_of_their_mean_size": 18.8}}}, {"quantity": "barrier for exchange with a surface atom, in eV", "methods_and_checks": ["Plane-wave PAW in the DFT code. Sites and paths were searched on a learned potential that was corrected to each member's first method, and were converged in every semilocal one, while any hybrid's values are single points. In an exchange the adatom takes a surface atom's place, and that atom becomes the adatom. On flat faces, mostly of metals, r²SCAN+rVV10's barriers have a median error of 26% against 87 measurements, which misses our mark of 20%."], "members": [{"member": "Al(100)", "note": "Its own record lists a doubt.", "r²SCAN+rVV10": 0.35, "PBEsol": 0.339, "RPBE": 0.351}, {"member": "Al(110)", "note": "Its own record lists a doubt, and the adatom is only metastable on the surface. A rearranged structure has an adsorption energy of -4.20 eV in r²SCAN+rVV10.", "r²SCAN+rVV10": 0.495, "PBEsol": 0.446, "RPBE": 0.446}, {"member": "Al(111)", "r²SCAN+rVV10": 0.555, "PBEsol": 0.469, "RPBE": 0.468}], "agreement": {"margin": 0.02, "all methods": {"on_each_member's_sign": {"agree": 3, "disagree": 0}, "on_each_pair's_order": {"agree": 3, "disagree": 0}}, "PBEsol against r²SCAN+rVV10": {"on_each_member's_sign": {"agree": 3, "disagree": 0}, "on_each_pair's_order": {"agree": 3, "disagree": 0}, "mean_difference": -0.0487, "mean_absolute_difference_as_percent_of_the_mean_size": 10.4, "mean_absolute_difference_in_changes_between_members_as_percent_of_their_mean_size": 36.6}, "RPBE against r²SCAN+rVV10": {"on_each_member's_sign": {"agree": 3, "disagree": 0}, "on_each_pair's_order": {"agree": 3, "disagree": 0}, "mean_difference": -0.045, "mean_absolute_difference_as_percent_of_the_mean_size": 9.8, "mean_absolute_difference_in_changes_between_members_as_percent_of_their_mean_size": 42.9}}}, {"quantity": "adsorption energy, in eV", "methods_and_checks": ["Plane-wave PAW in the DFT code. Sites and paths were searched on a learned potential that was corrected to each member's first method, and were converged in every semilocal one, while any hybrid's values are single points. An adsorption energy is from the clean slab and the free atom, and is negative where the atom binds. Against 26 measured adsorption energies of metal atoms, nearly all on metals, r²SCAN+rVV10's median error is 26% (0.53 eV; always guessing the measured median gives 15%), and it binds too strongly in 21. That misses our mark of 10%."], "members": [{"member": "Al(100)", "note": "Its own record lists a doubt.", "r²SCAN+rVV10": -3.93, "PBEsol": -4.006, "RPBE": -3.135}, {"member": "Al(110)", "note": "Its own record lists a doubt, and the adatom is only metastable on the surface. A rearranged structure has an adsorption energy of -4.20 eV in r²SCAN+rVV10.", "r²SCAN+rVV10": -4.027, "PBEsol": -4.066, "RPBE": -3.191}, {"member": "Al(111)", "r²SCAN+rVV10": -3.078, "PBEsol": -3.156, "RPBE": -2.446}], "agreement": {"margin": 0.02, "all methods": {"on_each_member's_sign": {"agree": 3, "disagree": 0}, "on_each_pair's_order": {"agree": 3, "disagree": 0}}, "PBEsol against r²SCAN+rVV10": {"on_each_member's_sign": {"agree": 3, "disagree": 0}, "on_each_pair's_order": {"agree": 3, "disagree": 0}, "mean_difference": -0.0643, "mean_absolute_difference_as_percent_of_the_mean_size": 1.7, "mean_absolute_difference_in_changes_between_members_as_percent_of_their_mean_size": 4.1}, "RPBE against r²SCAN+rVV10": {"on_each_member's_sign": {"agree": 3, "disagree": 0}, "on_each_pair's_order": {"agree": 3, "disagree": 0}, "mean_difference": 0.754, "mean_absolute_difference_as_percent_of_the_mean_size": 20.5, "mean_absolute_difference_in_changes_between_members_as_percent_of_their_mean_size": 21.5}}}]}